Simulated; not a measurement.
{"formula": "LuBiO4", "space_group": "P2/c", "property": "Bader charges", "method": {"name": "r²SCAN, with Bader's analysis of the density", "program": "our DFT code", "known_error": "In our tests on over 100 crystals, our DFT code's and VASP's mean charges of an element differed by 0.01 e in the median, and by about 0.3 e at most, in perchlorates, where our DFT code's match a calculation with all the electrons."}, "notes": ["A Bader charge is not an oxidation state: in a salt it's usually smaller, and in an alloy it also counts how the atoms share the space.", "Our own script averages the atoms' charges, and gives any maximum of the density on a bond between two like atoms of a non-metal or metalloid to those atoms.", "The values leave out spin–orbit coupling."], "values": {"mean_charges_e": {"Lu": 2.27, "Bi": 2.55, "O": -1.21}, "mean_basin_volumes_Å3": {"Lu": 11.4, "Bi": 13.1, "O": 12.8}}, "structure": {"cell": {"a": 5.184, "b": 5.415, "c": 5.404, "beta": 92.38}, "sites": [["Lu", "2e", 0, 0.2413, 0.25], ["Bi", "2f", 0.5, 0.7318, 0.25], ["O", "4g", 0.2424, 0.0502, 0.5575], ["O", "4g", 0.2463, 0.4542, -0.0341]], "relaxed_in": "r²SCAN", "starting_structure": "a calculated one, made by putting other elements into a structure from the Materials Project or the Crystallography Open Database and relaxing it with the learned potential PET-OMat"}, "ground_state": {"method": "r²SCAN", "program": "our DFT code", "energy_above_hull_meV_per_atom": 0, "magnetic_order": "none"}, "notes_on_the_results": {"notes": ["The remaining notes are on the crystal's structure and ground state.", "At its size, the gap in r²SCAN is typically 20 to 40% too narrow, by our tests, and can be under half the real one."]}, "run_times": {"this_property": ["Our DFT code, r²SCAN single point with Bader charges (12 atoms, 250 k-points): 30 s on 4 vCPUs (AMD EPYC)."]}}